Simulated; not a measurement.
{"formula": "KIn4I5", "space_group": "I4/m", "property": "band gap", "method": {"name": "HSE06, without phonons or spin–orbit coupling, but for the values that name the coupling", "program": "dft", "known_error": "In our tests on 31 oxides and halides of Zn, Cd, Ga, In, Ge, Sn or Sb, HSE06's gap was nearly always narrower than the measured one, by 0.55 eV on average."}, "notes": ["The change that spin–orbit coupling makes to the gap is from HSE06 made self-consistent with it.", "Coordinates of k are in the reciprocal axes of the conventional cell."], "values": {"band_gap_eV": 2.06, "gap_type": "direct", "valence_top_at": "zone-boundary point k = (0.5, 0, 0.5)", "conduction_bottom_at": "zone-boundary point k = (0.5, 0, 0.5)", "least_direct_gap_eV": 2.06, "band_gap_with_spin_orbit_eV": 2.0, "least_direct_gap_with_spin_orbit_eV": 2.0}, "structure": {"cell": {"a": 10.943, "c": 6.903}, "sites": [["K", "2a", 0, 0, 0], ["In", "8h", 0.2002, 0.3978, 0], ["I", "2b", 0, 0, 0.5], ["I", "8h", 0.0998, 0.6992, 0]], "relaxed_in": "r²SCAN+rVV10", "starting_structure": "a calculated one from the Alexandria database"}, "ground_state": {"method": "r²SCAN+rVV10", "program": "dft", "energy_above_hull_meV_per_atom": 53, "band_gap_eV": 1.73, "band_gap_with_spin_orbit_eV": 1.67, "magnetic_order": "none"}, "run_times": {"this_property": ["HSE06 single point with band energies, 2 runs (10 atoms): 15 s (3×3×3 k-mesh, bands at 1 k-point) and 27 s (45 k-points, bands at 2 k-points) on 16 vCPUs (Intel Xeon).", "HSE06+SOC single point with band energies (10 atoms, 3×3×3 k-mesh, bands at 1 k-point): 79 s on 32 vCPUs (Intel Xeon).", "Together these used 53 vCPU-minutes."]}}